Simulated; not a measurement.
{"formula": "C23H16O", "space_group": "P-1", "property": "effective masses", "method": {"name": "r²SCAN+rVV10 without spin–orbit coupling or phonons, as the bare bands' conductivity masses, averaged over each edge's carriers at 300 K", "program": "The DFT code and BoltzTraP2 26.3.1"}, "notes": ["A carrier's mass is the harmonic mean over directions.", "The distance to the next band is the least at one k-point, among the states within 0.1 eV of the edge.", "A density-of-states mass gives the effective density of states at 300 K, and can lie under the conductivity mass where a band isn't parabolic.", "Values are capped at 50 mₑ. A heavier mass is only rough, and the interpolation's noise can make it far too light.", "Coordinates of k are in the reciprocal axes of the conventional cell.", "The remaining notes are on the crystal's structure and ground state.", "In a crystal of molecules, the gap in r²SCAN+rVV10 was typically 35 to 45% narrower than by G₀W₀ in our tests."], "caution": "Some of these results are doubtful; see the notes after them.", "structure": {"cell": {"a": 9.156, "b": 8.834, "c": 10.51, "alpha": 97.33, "beta": 116.58, "gamma": 88.07}, "sites": [["C", "2i", 0.0292, 0.1374, 0.1431], ["C", "2i", 0.0679, 0.8773, 0.6421], ["C", "2i", 0.0982, 0.1538, 0.3973], ["C", "2i", 0.0753, 0.6282, 0.3694], ["C", "2i", 0.1311, 0.8948, 0.8917], ["C", "2i", 0.1485, 0.1645, 0.2881], ["C", "2i", 0.1123, 0.745, 0.3106], ["C", "2i", 0.1809, 0.9013, 0.7836], ["C", "2i", 0.2173, 0.1708, 0.5421], ["C", "2i", 0.1987, 0.5653, 0.4829], ["C", "2i", 0.2196, 0.5431, 0.0435], ["C", "2i", 0.2551, 0.4333, 0.1359], ["C", "2i", 0.2607, 0.52, 0.9303], ["C", "2i", 0.2729, 0.7973, 0.3644], ["C", "2i", 0.3163, 0.1962, 0.3285], ["C", "2i", 0.331, 0.299, 0.1145], ["C", "2i", 0.3364, 0.3864, 0.9085], ["C", "2i", 0.3774, 0.201, 0.5779], ["C", "2i", 0.3711, 0.2759, 0.9996], ["C", "2i", 0.3718, 0.1813, 0.2125], ["C", "2i", 0.3591, 0.618, 0.5372], ["C", "2i", 0.4295, 0.2177, 0.4721], ["C", "2i", 0.3986, 0.7348, 0.4787], ["H", "2i", 0.0494, 0.4138, 0.6731], ["H", "2i", 0.0158, 0.7957, 0.223], ["H", "2i", 0.0644, 0.1421, 0.058], ["H", "2i", 0.1048, 0.8828, 0.5581], ["H", "2i", 0.1795, 0.1594, 0.6247], ["H", "2i", 0.16, 0.6465, 0.0599], ["H", "2i", 0.1707, 0.4724, 0.5271], ["H", "2i", 0.2209, 0.9145, 0.0034], ["H", "2i", 0.2344, 0.6068, 0.8593], ["H", "2i", 0.2241, 0.4517, 0.2249], ["H", "2i", 0.308, 0.9248, 0.8116], ["H", "2i", 0.3023, 0.8881, 0.3186], ["H", "2i", 0.3697, 0.3705, 0.821], ["H", "2i", 0.4303, 0.1715, 0.9843], ["H", "2i", 0.4679, 0.2139, 0.6893], ["H", "2i", 0.4553, 0.564, 0.622], ["O", "2i", 0.4459, 0.067, 0.1995]], "relaxed_in": "r²SCAN+rVV10", "starting_structure": "a measured one from the Crystallography Open Database"}, "values": {"electron_mass_mₑ": 26, "electron_masses_by_direction_mₑ": {"at 6° from [01−1]": 14, "at 22° from [111]": 39, "at 15° from [1−10]": "over 50"}, "electron_density_of_states_mass_mₑ": 14, "effective_density_of_conduction_states_at_300_K_per_cm3": 1.2e+21, "conduction_bottom_at": "near k = (0.25, 0, −0.17)", "distance_to_the_next_conduction_band_eV": 0.1, "hole_mass_mₑ": 11, "hole_masses_by_direction_mₑ": {"at 8° from c": 5.8, "at 8° from the normal to the bc plane": 10, "at 2° from the normal to the ac plane": "over 50"}, "hole_density_of_states_mass_mₑ": 8.3, "effective_density_of_valence_states_at_300_K_per_cm3": 6e+20, "valence_top_at": "zone-boundary point k = (0.5, 0.5, −0.5)", "distance_to_the_next_valence_band_eV": 0.01}, "ground_state": {"method": "r²SCAN+rVV10", "program": "dft", "energy_above_hull_meV_per_atom": 176, "magnetic_order": "none"}, "notes_on_the_results": {"notes": ["Electrons, whose edge lies at a point near k = (0.25, 0, −0.17): 14.5 mₑ at 6° from [01−1], 38.8 at 22° from [111] and 52 at 15° from [1−10], with a harmonic mean of 26.3. Their density-of-states mass, with all bands and valleys, is 13.5 mₑ. At the edge's own wavevector, the next band lies 0.21 eV higher. Among the states within 0.1 eV of the edge, that vertical distance falls to about 0.10 eV.", "Holes, whose edge lies at the zone-boundary point k = (0.5, 0.5, −0.5): 5.84 mₑ at 8° from c, 10.4 at 8° from the normal to the bc plane and 75 at 2° from the normal to the ac plane, with a harmonic mean of 10.7. Their density-of-states mass, with all bands and valleys, is 8.28 mₑ. At the edge's own wavevector, the next band lies 0.23 eV lower. Among the states within 0.1 eV of the edge, that vertical distance falls to about 0.01 eV.", "HSE06 puts the conduction bottom at zone-boundary point k = (0.5, −0.5, 0), so the electrons' masses may differ from these.", "The remaining notes are on the crystal's structure and ground state.", "Its volume ends 8% smaller and its cell's b ends 7% shorter than in the measured structure from which it began. The calculation leaves out thermal and zero-point expansion."], "on_the_method": {"known_error": "We have no test on crystals of molecules or on bands as narrow as its electrons' and holes', whose masses depend strongly on the functional, and whose real carriers often hop as small polarons."}}, "run_times": {"this_property": ["r²SCAN+rVV10 single point with band energies, 5 runs (80 atoms, 18 k-points): from 10 s (bands at 1 k-point) to 96 s (bands at 320 k-points) on 16 vCPUs (AMD EPYC), summing to 4.2 min.", "BoltzTraP2, band interpolation and Boltzmann transport (80 atoms, 4 bands, 290 irreducible k-points): 2 s on 4 vCPUs (Intel Xeon).", "Together these used 67 vCPU-minutes."]}}